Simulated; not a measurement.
{"formula": "La2Rh4Sn3Sb", "space_group": "P-4m2", "property": "orbital make-up of the electronic states", "method": {"name": "r²SCAN, with Löwdin's projections of the states", "program": "our DFT code", "known_error": "In our tests on 61 crystals, our DFT code and VASP agreed within 0.05 eV on a centre and 1 point on a share nine times in ten, but another choice of orbitals often changes a share by 10 to 60% of itself, and typically moves a centre by 0.1 eV, or by 0.3 for an early metal's d and 0.7 for a metal's p."}, "notes": ["Our DFT code projects the states on free atoms' orbitals, made orthogonal by Löwdin's method, and our own script averages over energy, so counts and shares are approximate.", "A shell's centre is the mean energy of the middle 80% of its filled states, over all its element's atoms, and its marks are the means around their 10% and 90% points. Its count includes its share of the bonds, so a formally empty shell has one too.", "Energies are from the Fermi level, and states are counted down to −12 eV, or −17 for La 5d, Sn 5s, Sn 5p, Sb 5s and Sb 5p. A shell may have gaps between its marks, so its centre is a mean and needn't be a level. Weight in a distant band can pull a mark far out, and the centre too.", "Densities of states are of both spins, and are converged to about 5%, except beside narrow peaks and in dips. Those at the Fermi level are averaged over about 0.1 eV, so beside a steep edge they take in its tail.", "The rest of the states lies in shells that aren't named, such as most elements' outer s, or in no orbital, as between the atoms. Most metals' empty p shells aren't projected on, so their neighbours' counts and shares take in part of that weight.", "The d shell of La is wide enough to take in part of the neighbours' states, so its weight in the filled states and at the Fermi level can be too high.", "The f shell of La is empty in the free atom, so its count is mixed in from other states, and its weight in the filled states and at the Fermi level depends much on the projection.", "These states are calculated without spin–orbit coupling, which would split Sb 5p and Sn 5p."], "structure": {"cell": {"a": 4.553, "c": 10.537}, "sites": [["La", "2g", 0, 0.5, 0.2496], ["Rh", "1a", 0, 0, 0], ["Rh", "1b", 0.5, 0.5, 0], ["Rh", "2g", 0, 0.5, 0.6251], ["Sn", "1c", 0.5, 0.5, 0.5], ["Sn", "2g", 0, 0.5, 0.8724], ["Sb", "1d", 0, 0, 0.5]], "relaxed_in": "r²SCAN", "starting_structure": "a calculated one from the Alexandria database"}, "values": {"filled_shells": {"La 5d": {"electrons_per_atom": 2.0, "centre_eV": -2.42, "lower_mark_eV": -6.9, "upper_mark_eV": -0.3}, "La 4f": {"electrons_per_atom": 0.2, "centre_eV": -1.69, "lower_mark_eV": -4.5, "upper_mark_eV": -0.2}, "Rh 4d": {"electrons_per_atom": 8.5, "centre_eV": -2.52, "lower_mark_eV": -4.2, "upper_mark_eV": -1.2}, "Sn 5s": {"electrons_per_atom": 1.3, "centre_eV": -7.94, "lower_mark_eV": -8.9, "upper_mark_eV": -4.0}, "Sn 5p": {"electrons_per_atom": 2.6, "centre_eV": -3.07, "lower_mark_eV": -5.1, "upper_mark_eV": -0.7}, "Sb 5s": {"electrons_per_atom": 1.5, "centre_eV": -10.24, "lower_mark_eV": -11.3, "upper_mark_eV": -5.3}, "Sb 5p": {"electrons_per_atom": 3.2, "centre_eV": -3.81, "lower_mark_eV": -6.5, "upper_mark_eV": -0.8}}, "states_at_the_fermi_level_per_eV_per_atom": 0.55, "mean_states_per_eV_per_atom_in_ranges_from_the_fermi_level": {"−1.5 to 0 eV": 0.61, "−0.3 to 0 eV": 0.51, "0 to 0.3 eV": 0.65, "0 to 1.5 eV": 0.52}, "shares_at_the_fermi_level_percent": {"Rh 4d": 36, "La 5d": 26, "Sn 5p": 23, "Sb 5p": 4, "La 4f": 3, "Sn 5s": 2, "the rest": 6}, "states_at_the_fermi_level_per_eV_per_atom_of_its_element": {"La 5d": 0.71, "La 4f": 0.076, "Rh 4d": 0.49, "Sn 5s": 0.038, "Sn 5p": 0.42, "Sb 5s": 0.017, "Sb 5p": 0.2}}, "ground_state": {"method": "r²SCAN", "program": "our DFT code", "energy_above_hull_meV_per_atom": 22, "magnetic_order": "none"}, "notes_on_the_results": {"notes": ["Within 1.5 eV of the Fermi level the density of states, per eV and atom and averaged over about 0.1 eV, is highest (0.75) at −1.15 eV. Within 1.5 eV of the Fermi level it is lowest (0.41) at +1.10 eV."]}, "run_times": {"this_property": ["Our DFT code, r²SCAN single point with density of states (10 atoms, 256 k-points, 1,575-point k-mesh for the density of states): 46 s on 16 vCPUs (AMD EPYC)."]}}